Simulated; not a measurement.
{"formula": "LiWF5", "space_group": "C2/c", "property": "magnetic ordering temperature, exchange couplings and magnons", "method": {"name": "r²SCAN+U (U = 3 eV on W) fit to collinear orders' energies, with a classical Monte Carlo", "program": "The DFT code and UppASD 6.0.2", "known_error": "On oxides and fluorides with a U it was mostly too low, and came within a quarter of the measured ordering temperature for 7 of 9 in our first test but only 1 of 11 in a second, where it gave 0.1 to 2 times the measured one, and it was far too high for a ferromagnetic iodide."}, "notes": ["These values belong to the calculated collinear order, which may well not be the real one, and another order would have others.", "The couplings are from the energies of collinear orders, with the relaxed crystal held. 16 runs were made, in cells of up to 28 atoms. The k-meshes have 30 to 60 points.", "The magnons are from linear spin-wave theory without anisotropy.", "The Curie–Weiss temperature is much rougher than an ordering temperature, and can have the wrong sign where couplings compete.", "A coupling's neighbours are the number of such pairs that an atom of its first site has, on average.", "With the same couplings, quantum spins S would have mean-field and Curie–Weiss temperatures (S + 1)/S times as large as these classical ones.", "With a U the couplings and magnons may still be too strong. Classical spins order too low, which can hide that in the temperature.", "The values leave out spin–orbit coupling.", "The remaining notes are on the crystal's structure and ground state.", "The gap in r²SCAN+U may be too narrow, but a U on Mo or W can also open a gap in a crystal that is really a metal.", "The magnetic orders were compared without spin–orbit coupling, which is strong on W, and can change which is lowest.", "r²SCAN+U can choose the wrong magnetic order, or give one to a crystal that really has none."], "caution": "Some of these results are doubtful; see the notes after them.", "values": {"neel_temperature_K": null, "mean_field_temperature_K": 53, "curie_weiss_temperature_K": -52, "model_keeps_the_order": true, "magnon_bandwidth_meV": 14, "fastest_magnon_speed_km_per_s": 8.1, "slowest_magnon_speed_km_per_s": 0.68, "mean_spins_with_what_they_induce_μB": {"W": 2.0}, "chief_couplings": [{"pair": "W–W", "distance_Å": 3.94, "neighbours": 2, "spins": "opposed", "J_meV": -6.8}, {"pair": "W–W", "distance_Å": 5.4, "neighbours": 2, "spins": "parallel", "J_meV": 0.06}]}, "structure": {"cell": {"a": 8.384, "b": 6.814, "c": 7.876, "beta": 119.2}, "sites": [["Li", "4e", 0, 0.4469, 0.25], ["W", "4a", 0, 0, 0], ["F", "4e", 0, 0.912, 0.25], ["F", "8f", 0.0325, 0.2719, 0.4499], ["F", "8f", 0.2374, 0.4613, 0.8562]], "relaxed_in": "r²SCAN+U (U = 3 eV on W)", "starting_structure": "a calculated one from the Alexandria database"}, "ground_state": {"method": "r²SCAN+U", "program": "dft", "energy_above_hull_meV_per_atom": 11, "magnetic_order": "antiferromagnetic"}, "notes_on_the_results": {"notes": ["They are fitted to E = −Σ J e·e over pairs of unit vectors, so a positive J favours parallel spins. There are 7 couplings, out to 7.7 Å, which take in those of longer bonds. Of the couplings, 5 are too small to tell from none, and taken as none. The fit has no separate term for one bond within that reach, at 7.68 Å, so its coupling is either missing or taken in by others. The fit misses the energies by 0.06 meV per spin, where those energies span 14 meV per spin.", "All of one atom's couplings add up to: W +13.7 meV. In such a sum each counts as positive where it favours this order. In the model, parallel spins lie 14 meV per spin above this order, with the structure held.", "In the model this order is stable against every small turn, so no spiral, canting or other order lies lower.", "In a classical Monte Carlo (UppASD) it orders at 7.0 K, against 53 K in mean field. Its couplings of over a twentieth of the strongest join the spins only into chains. The Monte Carlo's figure then rests on what little holds the order together, and on the shape of the sample that was simulated, so it isn't given as a value. Whether and where the real crystal orders would also depend on quantum fluctuations and on the anisotropy, which is left out.", "The remaining notes are on the crystal's structure and ground state.", "The lowest calculated mixture of competing phases rests on the fitted energy of W, with which that metal's compounds are usually off by 0.1 eV for each of its atoms, and seldom by over 0.3. Alloys and other metal-rich compounds of W are left out in r²SCAN+U, and one of them might lower the mixture."]}, "run_times": {"this_property": ["r²SCAN+U single point, 15 runs (spin-polarised): from 8 s to 35 s (both of those: 28 atoms, 30 k-points) on 16 vCPUs (Intel Xeon), summing to 4.1 min.", "r²SCAN+U single point (14 atoms, 60 k-points, spin-polarised): 23 s on 4 vCPUs (Intel Xeon).", "UppASD, classical Heisenberg Monte Carlo temperature scan with the model's ground state and spin waves (2 spins and 4 couplings per cell, supercells of some thousands of spins): 16 s on 16 vCPUs (AMD EPYC).", "Together these used 71 vCPU-minutes."]}}